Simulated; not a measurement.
{"formula": "Th4UO10", "space_group": "R-3m", "property": "effective masses", "method": {"name": "r²SCAN+U without spin–orbit coupling or phonons, as the bare bands' conductivity masses, averaged over each edge's carriers at 300 K", "program": "The DFT code and BoltzTraP2 26.3.1"}, "notes": ["A carrier's mass is the harmonic mean over directions.", "The distance to the next band is the least at one k-point, among the states within 0.1 eV of the edge.", "The masses are averaged over magnetic domains.", "A density-of-states mass is that of one band with both spins which would hold as many carriers.", "The moments are held in their order, which a real crystal may have lost at 300 K. Another order, even of nearly the same energy, can halve or double a heavy mass.", "Values are capped at 50 mₑ. A heavier mass is only rough, and the interpolation's noise can make it far too light.", "These masses can depend strongly on the U, and with the same U two codes differed by a quarter in one of our tests. Real carriers in such a crystal may hop as small polarons, which are left out.", "In reality an actinide's 5f bands are much changed by spin–orbit coupling and by correlation, which are left out, so the figures for any edge that is made of them are only a rough guide.", "Coordinates of k are in the reciprocal axes of the conventional cell.", "The remaining notes are on the crystal's structure and ground state.", "The ground state's moments on uranium are the spins alone, without the orbital moments that spin–orbit coupling brings. The real moments on uranium, and their order, may be quite different, or they may vanish.", "In our tests on UO₂, CeO₂ and CeF₃, the gap in r²SCAN+U was about 1 to 3 eV too narrow (against the measured gaps in Chen and Kaltsoyannis, J. Phys. Chem. C 126, 11426, 2022; Lukens et al., Chemical Science, 2023; and Itoh et al., Journal of Luminescence, 2009).", "With spin–orbit coupling a gap in r²SCAN+U is usually too narrow, so it needn't be nearer the real one than the gap without.", "r²SCAN+U can choose the wrong magnetic order, or give one to a crystal that really has none."], "caution": "Some of these results are doubtful; see the notes after them.", "values": {"electron_mass_mₑ": 5.5, "electron_masses_by_direction_mₑ": {"in the ab plane": 3.7, "along c": "over 50"}, "electron_density_of_states_mass_mₑ": 7.4, "effective_density_of_conduction_states_at_300_K_per_cm3": 5e+20, "conduction_bottom_at": "near k = (0.27, 0.27, 1.47)", "distance_to_the_next_conduction_band_of_its_spin_eV": 0.45, "distance_to_the_conduction_bottom_of_the_other_spin_eV": 0.81, "hole_mass_mₑ": 6.7, "hole_masses_by_direction_mₑ": {"in the ab plane": 4.5, "along c": "over 50"}, "hole_density_of_states_mass_mₑ": 6.5, "effective_density_of_valence_states_at_300_K_per_cm3": 4.1e+20, "valence_top_at": "near k = (0.19, 0.19, 1)", "distance_to_the_next_valence_band_of_its_spin_eV": 0.13, "distance_to_the_valence_top_of_the_other_spin_eV": 2.25}, "structure": {"cell": {"a": 3.941, "c": 48.389}, "sites": [["Th", "6c", 0, 0, 0.2003], ["Th", "6c", 0, 0, 0.3992], ["U", "3a", 0, 0, 0], ["O", "6c", 0, 0, 0.0491], ["O", "6c", 0, 0, 0.1499], ["O", "6c", 0, 0, 0.2506], ["O", "6c", 0, 0, 0.3492], ["O", "6c", 0, 0, 0.4496]], "relaxed_in": "r²SCAN+U (U = 1 eV on uranium)", "starting_structure": "a calculated one from the Alexandria database"}, "ground_state": {"method": "r²SCAN+U", "program": "dft", "energy_above_hull_meV_per_atom": 8, "magnetic_order": "ferromagnetic", "kind_of_order_is_decided_in_this_method": false}, "notes_on_the_results": {"notes": ["The conduction band comes within 0.02 eV of its bottom at a point near k = (0.19, 0.34, 0.38) too.", "Electrons, whose edge lies at a point near k = (0.27, 0.27, 1.47): 3.67 mₑ in the ab plane and over 100000 along c, with a harmonic mean of 5.51. Their band comes within 0.02 eV of that edge at a point near k = (0.19, 0.34, 0.38). Their density-of-states mass, that of one band with both spins which would hold as many carriers as all their valleys do, is 7.40 mₑ. At the edge's own wavevector, the next band of its spin lies 0.53 eV higher. Among the states within 0.1 eV of the edge, that vertical distance falls to about 0.45 eV. The other spin's edge lies about 0.81 eV higher.", "Holes, whose edge lies at a point near k = (0.19, 0.19, 1): 4.49 mₑ in the ab plane and over 75000 along c, with a harmonic mean of 6.73. Their density-of-states mass, that of one band with both spins which would hold as many carriers as all their valleys do, is 6.46 mₑ. At the edge's own wavevector, the next band of its spin lies 0.26 eV lower. Among the states within 0.1 eV of the edge, that vertical distance falls to about 0.13 eV. The other spin's edge lies about 2.25 eV lower.", "HSE06 puts the conduction bottom at zone-boundary point k = (0.5, 0, 0.5), so the electrons' masses may differ from these.", "HSE06 puts the valence top at zone-boundary point k = (0.5, 0, 0.5), so the holes' masses may differ from these.", "The gap of these bands, 1.35 eV, is well under HSE06's, 2.66, so their edges may be other states than the real ones, or have other shapes.", "The remaining notes are on the crystal's structure and ground state.", "The magnetic order is undecided, since the lowest states are too close to rank with confidence.", "An order of the f orbitals strains the crystal by up to 0.5% and shifts atoms by up to 0.03 Å, which is averaged out in the structure that is given."], "on_the_method": {"known_error": "We have no test on magnets or on bands as narrow as its electrons' and holes', whose masses depend strongly on the functional and the U, and whose real carriers often hop as small polarons."}}, "run_times": {"this_property": ["r²SCAN+U single point with band energies, 5 runs (15 atoms, 200 k-points, spin-polarised): from 36 s (bands at 2 k-points) to 1.9 min (bands at 320 k-points) on 16 vCPUs (Intel Xeon), summing to 6.8 min.", "BoltzTraP2, band interpolation and Boltzmann transport (15 atoms, 3 bands, 335 irreducible k-points): 3 s on 4 vCPUs (AMD EPYC).", "Together these used 1.8 vCPU-hours."]}}